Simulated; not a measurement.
{"material": "amorphous C₅₄Si₂₈N₁₈ at 2.683 g/cm³", "nominal_atomic_percent": {"C": 54.0, "N": 18.0, "Si": 28.0}, "how_its_cells_were_made": "Learned potentials (NEPs) cooled 6 melts of about 100 atoms (starting temperature 3900 to 4400 K) at 8.6 to 38 K/ps, at the stated density. Of several coolings of each, the amorphous one of lowest energy was annealed by the learned potential PET-MAD. The amorphous ones were 4 from NEP89. VASP, in r²SCAN+rVV10 without spin, then relaxed each glass's atoms at 0 K. Springs hindered gas molecules from forming while it was hot. The density is an input. So fast a quench leaves far more dangling bonds than a real film has, and the composition may really crystallise or unmix.", "caution": "Some of these results are doubtful; see the notes after them.", "cell": "Number 3 of 4. One cell's values scatter about the glass's.", "atoms_in_the_cell": {"C": 54, "N": 18, "Si": 28}, "structure": {"method": "A learned potential's quench, last relaxed in r²SCAN+rVV10 by our DFT code.", "cubic_cell_side_angstrom": 10.145, "positions_angstrom": {"C": [[1.91, 2.73, 0.84], [6.84, 0.79, 5.23], [2.38, 6.04, 6.62], [4.37, 8.35, 4.03], [0.19, 3.05, 2.71], [10.06, 4.39, 0.6], [8.84, 3.65, 7.61], [6.63, 10.07, 3.0], [6.36, 9.86, 4.46], [8.52, 2.67, 4.4], [7.51, 1.75, 4.31], [1.79, 1.77, 5.6], [2.98, 9.46, 2.26], [5.27, 10.04, 2.38], [8.98, 3.52, 3.23], [0.66, 8.52, 7.64], [7.18, 1.33, 2.99], [0.74, 2.04, 3.41], [7.57, 2.0, 1.9], [7.88, 3.29, 8.67], [2.47, 3.33, 9.63], [2.16, 10.13, 3.3], [7.8, 9.05, 2.5], [2.28, 9.65, 4.65], [8.39, 2.47, 9.84], [2.15, 1.49, 1.43], [8.76, 9.15, 3.63], [3.22, 8.66, 4.94], [6.44, 0.87, 6.56], [4.65, 1.09, 1.66], [0.57, 2.11, 4.83], [3.5, 4.99, 3.44], [7.55, 1.47, 0.54], [5.54, 3.16, 9.6], [3.61, 6.71, 6.51], [8.82, 3.52, 0.72], [4.92, 5.88, 6.41], [5.69, 9.92, 7.13], [1.67, 1.18, 2.78], [5.44, 8.95, 4.93], [9.48, 1.19, 7.39], [9.24, 9.29, 4.76], [9.28, 2.45, 6.83], [8.29, 3.22, 1.95], [1.68, 0.23, 5.82], [6.51, 3.7, 8.66], [9.54, 2.55, 5.4], [3.31, 4.03, 4.62], [0.93, 3.7, 1.61], [4.32, 9.23, 2.84], [5.07, 8.97, 6.28], [3.66, 8.28, 6.39], [3.24, 0.47, 1.19], [4.43, 2.21, 2.7]], "N": [[9.86, 10.11, 10.11], [6.17, 3.81, 5.66], [6.21, 6.24, 3.49], [4.0, 6.94, 1.6], [8.2, 5.69, 5.35], [4.65, 8.62, 9.6], [4.73, 5.77, 9.32], [2.87, 0.48, 8.39], [0.79, 5.17, 4.35], [2.01, 8.41, 10.07], [9.44, 7.36, 10.12], [7.52, 6.32, 8.14], [4.35, 2.8, 7.13], [8.84, 6.29, 2.57], [7.41, 9.03, 9.41], [1.85, 2.78, 6.65], [6.7, 6.9, 0.73], [1.32, 6.56, 1.88]], "Si": [[10.06, 9.83, 6.36], [2.92, 2.28, 8.03], [5.92, 5.5, 8.07], [5.73, 1.52, 0.12], [5.86, 9.7, 8.97], [2.33, 9.41, 7.24], [9.91, 6.2, 1.18], [0.39, 8.64, 9.48], [5.02, 7.1, 0.24], [4.49, 4.12, 6.0], [1.73, 5.17, 2.84], [4.16, 4.23, 10.0], [8.76, 5.52, 7.04], [7.78, 7.34, 9.54], [6.48, 5.49, 5.12], [9.9, 1.48, 9.16], [2.45, 7.77, 1.45], [4.28, 3.88, 2.13], [1.86, 4.45, 5.68], [9.22, 5.3, 3.98], [6.11, 2.66, 7.03], [8.25, 9.87, 0.59], [3.23, 9.64, 9.77], [4.52, 6.58, 3.24], [0.79, 6.56, 7.48], [7.33, 7.09, 2.36], [0.73, 4.06, 9.03], [3.36, 2.21, 4.21]]}}, "density": {"method": "It's an input.", "g_per_cm3": 2.68}, "pressure": {"method": "The static pressure at that density, in r²SCAN+rVV10 by our DFT code.", "known_error": "It was within 1.5 GPa of VASP's in 19 films. It depends on the quench, and isn't a prediction of a deposited film's stress.", "gpa": -4.2}, "thermal_conductivity": {"method": "Calculated by the harmonic theory of Allen and Feldman, in r²SCAN+rVV10 without spin, by our plane-wave PAW DFT code. That relaxed the cell's atoms again at its volume, to 0.003 eV/Å, and found its force constants by perturbation theory, at 500 eV and the k-point (¼, ¼, ¼). They were interpolated to 4×4×4 wavevectors, with the long-ranged forces of the Born charges. A mode's diffusivity sums its couplings to the others by the heat flux, and we gave that sum's delta function a Gaussian's standard deviation of 2.1 meV, which is four spacings of the lower half of the modes. The modes have Bose–Einstein statistics, and the structure is frozen at every temperature. Anharmonicity, the long free paths of sound waves, any electrons' heat and a film's interfaces are left out.", "known_error": "It failed its check, and can read far too low. For 17 films of silicon nitride, silicon and carbon at room temperature, it gave a median 0.7 of the measured value, and 0.4 to 1.0 for eight in ten. It told them apart no better than one constant does. Hydrogenated silicon came out at a third of the measured value, and a bulk diamond-like carbon at under a tenth. Three carbon films read 0.8 to 1.5 at room temperature, and 0.4 to 0.9 at 100 K.", "cautions": ["Some of these results are doubtful; see the notes after them."], "at_300_k_w_per_m_k": 1.22, "along_x_y_and_z_at_300_k_w_per_m_k": [1.32, 1.05, 1.3], "by_temperature_w_per_m_k": {"100 K": 0.428, "150 K": 0.708, "200 K": 0.93, "250 K": 1.1, "300 K": 1.22, "400 K": 1.39, "500 K": 1.48, "600 K": 1.54}, "notes_on_the_results": {"cautions": ["In this cell, halving or doubling the Gaussian changes the value at 100 K by 22%."]}}, "dielectric_response": {"method": "Perturbation theory in r²SCAN+rVV10 by our DFT code, on a shifted 2×2×2 mesh, with the ions' part from the harmonic modes at Γ. One soft mode can dominate that part in a cell.", "known_error": "These weren't checked against measurements, and defect levels in a quenched cell's gap can inflate them. In 16 cells the electronic constant was a median 7% above that of a method in VASP, and the static one 11%.", "electronic_dielectric_constant": 8.8, "static_dielectric_constant": 12.4, "mean_born_charges_e": {"C": -0.58, "N": -2.79, "Si": 2.9}}, "notes_on_the_results": {"caution": ["Some or all of this glass's cells have partly unmixed, into domains about as wide as a cell. So the values can depend on the cell's size, and needn't be a uniform glass's."], "remarks": ["2 of the 6 melts ended with crystallites or stacked layers, and are left out."]}, "run_times": ["r²SCAN+rVV10 relaxation, perturbation theory with a field and Allen–Feldman sums in our DFT code (100 atoms): 724 s on 16 vCPUs (AMD EPYC)."]}